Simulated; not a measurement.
{"formula": "Cs2UCl5F", "space_group": "Cm", "property": "phonon spectrum", "method": {"name": "harmonic phonons by finite displacements in r²SCAN+U", "program": "Our DFT code for the forces and phonopy 4.13 for the interpolation, with our own scripts for the force constants and sums", "known_error": "In our tests of r²SCAN, 11 of 136 crystals with a measured structure had an imaginary mode, and in 7 crystals whose lowest mode was at 20i to 73i cm⁻¹, VASP's lay within 9 cm⁻¹ of it."}, "notes": ["The force constants are from frozen waves at 6 distinct wavevectors, on a superlattice that is at least 14 Å across.", "The LO–TO splitting is from Born charges and ε∞ found by perturbation theory in our DFT code with PBEsol+U, on the crystal as relaxed in PBEsol+U, with a U of 4 eV on uranium, so the longitudinal modes and the highest frequency are less sure than the rest.", "The optical frequencies at Γ are without the shift of the longitudinal modes.", "The zone's boundary is listed only where a wave doubles the cell.", "The dispersion's lines are in the reciprocal axes of the conventional cell, and run from Γ up to the wave that doubles the primitive cell. A point with * is interpolated, which is least sure for the lowest branches, and can make a real mode imaginary. At ζ = 0 the longitudinal modes have their shift for that direction.", "A negative frequency is an imaginary one.", "Wavevectors q are in the reciprocal axes of the conventional cell.", "The vibrations are calculated without spin–orbit coupling, which can shift them with such heavy atoms.", "The remaining notes are on the crystal's structure and ground state.", "The ground state's moments on uranium are the spins alone, without the orbital moments that spin–orbit coupling brings. The real moments on uranium, and their order, may be quite different, or they may vanish.", "An order of f orbitals can distort a crystal far more here than it really does.", "In our tests on UO₂, CeO₂ and CeF₃, the gap in r²SCAN+U was about 1 to 3 eV too narrow (against the measured gaps in Chen and Kaltsoyannis, J. Phys. Chem. C 126, 11426, 2022; Lukens et al., Chemical Science, 2023; and Itoh et al., Journal of Luminescence, 2009).", "With spin–orbit coupling a gap in r²SCAN+U is usually too narrow, so it needn't be nearer the real one than the gap without.", "r²SCAN+U can choose the wrong magnetic order, or give one to a crystal that really has none."], "caution": "Some of these results are doubtful; see the notes after them.", "values": {"has_imaginary_modes": true, "most_imaginary_frequency_cm-1": -22, "most_imaginary_at": "Γ", "highest_frequency_cm-1": 513, "optical_frequencies_at_gamma_cm-1": [-22, 42, 46, 46, 47, 50, 50, 52, 57, 78, 86, 93, 104, 111, 119, 120, 127, 148, 217, 247, 251, 255, 294, 500], "highest_longitudinal_frequency_at_gamma_cm-1": 513, "frequencies_at_zone_boundary_cm-1": {"q = (1, 0, 1/2)": [-14, 12, 23, 32, 40, 43, 46, 48, 48, 56, 60, 66, 82, 83, 97, 107, 109, 122, 126, 129, 150, 222, 247, 252, 273, 295, 502], "q = (0, 0, 1/2)": [-6, 20, 22, 30, 39, 41, 45, 51, 53, 56, 57, 67, 76, 86, 100, 103, 108, 119, 126, 127, 153, 225, 245, 251, 267, 297, 508], "q = (1, 0, 0)": [12, 26, 27, 37, 40, 42, 45, 50, 55, 60, 62, 68, 78, 89, 94, 105, 114, 115, 128, 130, 148, 214, 254, 258, 268, 292, 508], "q = (1/2, 1/2, 0)": [15, 19, 23, 36, 41, 42, 47, 52, 53, 55, 59, 64, 79, 89, 93, 103, 115, 117, 121, 133, 148, 226, 248, 250, 268, 296, 504], "q = (1/2, 1/2, 1/2)": [18, 25, 27, 30, 32, 41, 44, 50, 55, 55, 67, 68, 81, 89, 95, 105, 113, 114, 119, 133, 150, 232, 253, 257, 262, 292, 502]}, "dispersion_cm-1": {"(ζ, 0, 0)": {"ζ = 0": [-22, 0, 0, 0, 42, 46, 46, 47, 49, 50, 56, 64, 77, 86, 93, 111, 117, 120, 121, 127, 148, 217, 251, 251, 256, 300, 513], "ζ = 1/2*": [-15, 16, 20, 29, 42, 42, 45, 49, 50, 55, 59, 64, 78, 87, 93, 108, 116, 118, 125, 127, 148, 215, 252, 255, 259, 296, 510], "ζ = 1": [12, 26, 27, 37, 40, 42, 45, 50, 55, 60, 62, 68, 78, 89, 94, 105, 114, 115, 128, 130, 148, 214, 254, 258, 268, 292, 508]}, "(0, ζ, 0)": {"ζ = 0": [-20, 0, 0, 0, 42, 46, 47, 49, 50, 52, 55, 57, 78, 91, 93, 104, 118, 119, 121, 133, 148, 217, 247, 255, 278, 294, 500], "ζ = 1/2*": [19, 20, 24, 34, 41, 43, 47, 50, 50, 57, 60, 65, 80, 89, 92, 104, 114, 116, 121, 134, 148, 226, 248, 250, 275, 293, 503], "ζ = 1": [12, 26, 27, 37, 40, 42, 45, 50, 55, 60, 62, 68, 78, 89, 94, 105, 114, 115, 128, 130, 148, 214, 254, 258, 268, 292, 508]}, "(0, 0, ζ)": {"ζ = 0": [-22, 0, 0, 0, 42, 46, 46, 47, 49, 50, 53, 67, 77, 86, 95, 105, 111, 121, 127, 127, 152, 217, 248, 251, 266, 299, 509], "ζ = 1/4*": [-17, 14, 15, 27, 39, 43, 43, 49, 50, 53, 56, 67, 77, 86, 97, 104, 109, 120, 127, 127, 153, 221, 248, 250, 267, 298, 508], "ζ = 1/2": [-6, 20, 22, 30, 39, 41, 45, 51, 53, 56, 57, 67, 76, 86, 100, 103, 108, 119, 126, 127, 153, 225, 245, 251, 267, 297, 508]}}, "density_of_states": {"bin_width_cm-1": 40, "percent_of_modes": [17, 29, 20, 11, 0, 4, 11, 4, 0, 0, 0, 0, 4], "percent_imaginary": 1.1}, "mean_frequency_cm-1": null, "zero_point_energy_meV_per_atom": null, "vibrational_entropy_J_per_K_mol_atoms": null, "isochoric_heat_capacity_J_per_K_mol_atoms": null}, "structure": {"cell": {"a": 12.783, "b": 7.663, "c": 7.822, "beta": 127.35}, "sites": [["Cs", "2a", 0, 0, 0], ["Cs", "2a", 0.4954, 0, 0.4543], ["U", "2a", 0.2459, 0, 0.7098], ["Cl", "2a", 0.5013, 0, 0.0041], ["Cl", "4b", 0.2253, 0.2411, 0.933], ["Cl", "4b", 0.2698, 0.2461, 0.4952], ["F", "2a", 0.0455, 0, 0.4556]], "relaxed_in": "r²SCAN+U (U = 1 eV on uranium)", "starting_structure": "a calculated one from the Alexandria database"}, "ground_state": {"method": "r²SCAN+U", "program": "our DFT code", "energy_above_hull_meV_per_atom": 23, "magnetic_order": "ferromagnetic", "kind_of_order_is_decided_in_this_method": false}, "notes_on_the_results": {"notes": ["There are imaginary modes at 3 of the 6 wavevectors that were calculated. The lowest calculated mode is 22i cm⁻¹ at Γ. It has 38% of its kinetic energy on Cl, 34% on Cs and 23% on F. F moves furthest. So the crystal would probably distort at 0 K, unless zero-point motion prevents it. Heat can make such a structure stable, which harmonic phonons can't show.", "The sums over the modes don't count as values, since they need every mode to be real. With every imaginary mode, which is 1.1% of all, taken as a real one of the same size, the sums over the zone give a mean frequency of 122 cm⁻¹, a zero-point energy of 22.7 meV per atom, and at 298 K an entropy of 48.2 and a heat capacity of 23.8 J/(K·mol of atoms). The lowest gap in the spectrum runs from 68 to 76 cm⁻¹.", "The forces are those of its calculated ferromagnetic order at 0 K.", "Its d or f orbitals are ordered, and how its modes split depends on which of their states the search found.", "The remaining notes are on the crystal's structure and ground state.", "The crystal's relaxation moved far from the starting structure.", "The crystal's relaxation began in space group I4mm with 9 atoms in the primitive cell, and didn't keep that symmetry.", "The magnetic order is undecided, since the lowest states are too close to rank with confidence. The spins lie 7.5 Å or more apart and hardly couple, so they would be paramagnetic at all but the lowest temperatures."]}, "run_times": {"this_property": ["Our DFT code, r²SCAN+U single point, 135 runs (spin-polarised): from 1.8 min (9 atoms, 128 k-points) to 15 min (18 atoms, 4×4×4 k-mesh) on 16 vCPUs (Intel Xeon), summing to 12 h.", "Our DFT code, PBEsol+U single point, 5 runs (9 atoms, spin-polarised): from 10 s (16 k-points, light settings) to 2.5 min (5×5×5 k-mesh) on 4 vCPUs (Intel Xeon), summing to 4.2 min.", "Our DFT code, PBEsol+U single point (9 atoms, 3×3×3 k-mesh, spin-polarised): 38 s on 16 vCPUs (Intel Xeon).", "Our DFT code, PBEsol+U search for the lowest filling of the orbitals, 2 runs (9 atoms, 2×2×2 k-mesh, spin-polarised, light settings): 14 to 56 s each on 4 vCPUs (Intel Xeon).", "Our DFT code, PBEsol+U relaxation (9 atoms, 3×3×3 k-mesh, spin-polarised, 9 steps): 2.8 min on 4 vCPUs (Intel Xeon).", "Our DFT code, PBEsol+U single point with band energies, 3 runs (9 atoms, 5×5×5 k-mesh, spin-polarised): from 36 s (bands at 27 k-points) to 49 s (bands at 80 k-points) on 16 vCPUs (Intel Xeon), summing to 2.1 min.", "Our DFT code, PBEsol+U DFPT permittivity and Born charges with their ground state (9 atoms, 3×3×3 k-mesh, 4×4×4 k-mesh for the field's response in a reduced basis, 288-point k-mesh for the sum of the electric susceptibility, spin-polarised): 2.9 min on 16 vCPUs (Intel Xeon).", "phonopy, phonon spectrum and thermal properties from given force constants (9 atoms): 3 s on 4 vCPUs (AMD EPYC).", "phonopy, phonon density of states from given force constants (9 atoms): 2 s on 4 vCPUs (AMD EPYC).", "phonopy, phonon dispersion from given force constants (9 atoms): 2 s on 4 vCPUs (AMD EPYC).", "Together these used 191 vCPU-hours."]}}